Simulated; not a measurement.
{"formula": "CaCrF5", "space_group": "P2_12_12_1", "property": "Bader charges", "method": {"name": "r²SCAN+U (U = 1 eV on Cr), with Bader's analysis of the density", "program": "our DFT code", "known_error": "In our tests on over 100 crystals, our DFT code's and VASP's mean charges of an element differed by 0.01 e in the median, and by about 0.3 e at most, in perchlorates, where our DFT code's match a calculation with all the electrons."}, "notes": ["A Bader charge is not an oxidation state: in a salt it's usually smaller, and in an alloy it also counts how the atoms share the space.", "Our own script averages the atoms' charges, and gives any maximum of the density on a bond between two like atoms of a non-metal or metalloid to those atoms.", "The remaining notes are on the crystal's structure and ground state.", "In our tests on five chlorides and bromides, the gap in r²SCAN with a U was up to 1.5 eV too narrow. We have tested no fluoride, whose gap may be several eV too narrow.", "r²SCAN+U can choose the wrong magnetic order, or give one to a crystal that really has none."], "caution": "The crystal's structure or ground state is in some doubt; see the notes after the results.", "structure": {"cell": {"a": 4.831, "b": 5.404, "c": 13.719}, "sites": [["Ca", "4a", 0.2425, 0.147, 0.3332], ["Cr", "4a", 0.1767, 0.8232, 0.5932], ["F", "4a", 0.0226, 0.6119, 0.9316], ["F", "4a", 0.0369, 0.2477, 0.7934], ["F", "4a", 0.07, 1.0038, 0.1761], ["F", "4a", 0.1064, 0.1245, 0.9749], ["F", "4a", 0.142, 0.4747, 0.1217]], "relaxed_in": "r²SCAN+U (U = 1 eV on Cr)", "starting_structure": "a guess, made by putting other elements into another crystal's structure, and relaxing or resizing it with learned potentials"}, "values": {"mean_charges_e": {"Ca": 1.72, "Cr": 2.06, "F": -0.76}, "mean_basin_volumes_Å3": {"Ca": 12.0, "Cr": 7.5, "F": 14.0}}, "ground_state": {"method": "r²SCAN+U", "program": "our DFT code", "energy_above_hull_meV_per_atom": 25, "magnetic_order": "ferromagnetic", "kind_of_order_is_decided_in_this_method": false}, "notes_on_the_results": {"notes": ["The remaining notes are on the crystal's structure and ground state.", "Another structure of this formula, a measured one (COD 1525475) in space group C2/c, lies 18 meV per atom below the crystal.", "The magnetic order is undecided, since the lowest states are too close to rank with confidence."]}, "run_times": {"this_property": ["Our DFT code, r²SCAN+U single point with Bader charges (28 atoms, 100 k-points, spin-polarised): 44 s on 16 vCPUs (Intel Xeon)."]}}